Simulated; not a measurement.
{"formula": "KCmTe4", "space_group": "P4/nbm", "property": "electric field gradients and quadrupole couplings", "method": {"name": "r²SCAN+rVV10", "program": "dft", "known_error": "In our tests on 74 crystals, none a known magnet or with a U, 83 quadrupole couplings lay typically 10% from the measured ones, but small ones can be far off, and in four salts with nearly degenerate d orbitals Fe's Mössbauer splittings were mostly 1.6 to 3 times too large."}, "notes": ["The gradients are for atoms at rest. Vzz is the tensor's principal value of largest size. A coupling is the size of eQVzz/h, for the isotope's tabulated quadrupole moment Q (Stone, IAEA, INDC(NDS)-0833, 2021).", "Spin–orbit coupling is left out, which can move the gradients at and beside Cm and Te. In our tests it moved some heavy elements' by next to nothing, and Bi's in Bi₂Se₃ by over half.", "The gradients are those of the magnetic state, whose order, uneven filling of the orbitals or slight distortion can give a site a gradient or an asymmetry that the structure's symmetry forbids. Where it makes a site's atoms differ, the largest is given. An NQR line leaves out the hyperfine field of that order, which would split it.", "The remaining notes are on the crystal's structure and ground state.", "Nearly all the compounds of Cm from which the hull is built are copies of like elements' compounds, so a missing competing phase is likelier than usual.", "Without spin–orbit coupling, a narrow gap in r²SCAN+rVV10 of a compound of Sb, Te, Hg or Tl can be too wide as well as too narrow.", "r²SCAN+rVV10 can choose the wrong magnetic order, or give one to a crystal that really has none."], "caution": "The crystal's structure or ground state is in some doubt; see the notes after the results.", "values": {"sites": {"K": {"Vzz_1e21_V_per_m2": -0.35, "asymmetry": 0.02, "Vzz_axis": "along c", "isotope": "39K", "quadrupole_coupling_size_MHz": 0.514, "highest_NQR_line_MHz": 0.257}, "Cm": {"Vzz_1e21_V_per_m2": null}, "Te": {"Vzz_1e21_V_per_m2": 71.9, "asymmetry": 0.2}}}, "structure": {"origin_choice": 2, "cell": {"a": 6.876, "c": 8.656}, "sites": [["K", "2a", 0.25, 0.25, 0], ["Cm", "2b", 0.25, 0.25, 0.5], ["Te", "8m", 0.1062, 0.8938, 0.2837]], "relaxed_in": "r²SCAN+rVV10", "starting_structure": "a guess, made by putting other elements into another crystal's structure, with its cell estimated from like compounds, by learned potentials and a fit to DFT's volumes"}, "ground_state": {"method": "r²SCAN+rVV10", "program": "dft", "energy_above_hull_meV_per_atom": 0, "magnetic_order": "antiferromagnetic"}, "notes_on_the_results": {"notes": ["In 10²¹ V/m², Vzz comes out as +5.76 (asymmetry 0.02) at Cm. That isn't given as a value, since the f shell may be partly filled, and this calculation can't be relied on for which of its orbitals are filled.", "The remaining notes are on the crystal's structure and ground state.", "The ground state's band edges weren't searched for again with spin–orbit coupling, so its gap with that may be too wide."]}, "run_times": {"this_property": ["r²SCAN+rVV10 single point with electric field gradients (24 atoms, 4×4×4 k-mesh, spin-polarised): 74 s on 16 vCPUs (Intel Xeon)."]}}